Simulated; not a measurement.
{"material": "4 layers of H-MoTe₂, stacked as AbA CaC AbA BaB", "series": ["4 layers of H-MoTe₂: the stacking changes"], "method": "Plane-wave PAW DFT in VASP, with static nuclei and a dipole correction, for a free-standing stack. It's relaxed in r²SCAN+rVV10 at 380 eV and 12×12 k-points, and again in each of rev-vdW-DF2, optB86b-vdW and LDA, on that method's own lattice. The lattice is the lone layer's. HSE06-D3(BJ) gives single points on the r²SCAN+rVV10 structures, at 350 eV and 6×6 k-points. Levels are generalised Kohn–Sham ones, on the mesh and the lines of symmetry, or for HSE06 on its mesh and at the main method's edges and valleys. Spin–orbit coupling is left out unless it's named, and starts with spin were tried in r²SCAN+rVV10. Each layer's type of structure is assumed, and it may never have been made in that form. The stacking is chosen, and keeps its threefold symmetry. It needn't be the lowest. The FFT grids are set by hand, so that compared runs share them, and VASP warns wherever one is under its accurate size.", "definitions": "A stacking's letters are its planes' sites from the bottom, with capitals for the anions and a space between layers. Two layers are parallel if the sites run the same way from the first plane of each to its second. The binding energy is against the layers alone on the same lattice, per area of one interface, and a spacing is between the facing planes of atoms. The potential's step is the electrostatic potential in the vacuum above less that below, and so is positive where the dipole points up. An electron's vacuum level is that much higher below than above. The polarisation is the dipole per area, which is ε₀ times the step. The moved electrons are those that cross the middle of a gap as the layers are put together.", "known_errors": ["Against measurements, r²SCAN+rVV10's mean absolute error, as a share of their mean, is 16% for the steps of BN's and four dichalcogenides' parallel stacks of 2 to 6 layers (chiefly Wang et al., arXiv:2108.07659, and Cao et al., arXiv:2407.20303; 14 values, mostly too low; 18% in changes between like cases, with 13 of 16 the right way; mark met); 0.3% for hexagonal layers' lattice constants, against their bulk crystals' (11 values, mostly too high; 2.2% in changes between like cases, with 53 of 53 the right way; mark met); 1.6% for the distances between layers' middles, against their bulk crystals' (13 values, mostly too high; 3.4% in changes between like cases, with 67 of 67 the right way; mark met). The marks are our own, and were set beforehand.", "r²SCAN+rVV10's steps are 10% off measured ones in bilayers and 20% in thicker stacks, for BN and dichalcogenides. It puts MoS₂'s above those of WS₂, MoSe₂ and WSe₂, where the one study of all four puts it lowest.", "The LDA has no long-range dispersion. Its binding energies in an early sample of bilayers differ from r²SCAN+rVV10's by 34% (144 cases, mostly below, and 50% at worst).", "Band edges and gaps weren't checked against measurements. These methods' gaps, HSE06's included, are usually under a free layer's quasiparticle gap."], "layers": [{"layer": "H-MoTe₂", "structure": "trigonal prismatic (H)", "r²SCAN+rVV10": {"own_lattice_constant_A": 3.536, "strain_percent": 0.0, "size_of_its_own_step_V": 0.0}}], "each_layer_against_the_one_below": ["parallel", "parallel", "antiparallel"], "lattice_constant_A": {"r²SCAN+rVV10": 3.536, "LDA": 3.465}, "spacings_from_the_bottom_A": {"r²SCAN+rVV10": [3.57, 3.565, 3.526], "LDA": [3.338, 3.345, 3.283]}, "potential's_step_mV": {"r²SCAN+rVV10": -0.9, "LDA": 0.1, "HSE06-D3(BJ)": -1.1}, "methods_agree_on_its_sign": "too small to tell", "polarisation_pC_per_m": {"r²SCAN+rVV10": -0.008, "LDA": 0.001, "HSE06-D3(BJ)": -0.01}, "rise_of_the_mean_potential_at_the_atoms_from_each_layer_to_the_next_mV": {"r²SCAN+rVV10": [55.0, -49.0, -7.8], "LDA": [75.1, -61.5, -15.6], "HSE06": [57.2, -49.5, -9.3]}, "electrons_moved_up_across_each_gap_1e12_per_cm2": {"r²SCAN+rVV10": [-1.64, 1.57, 0.11]}, "gap_eV": {"r²SCAN+rVV10": 1.013, "LDA": 0.766, "HSE06": 1.346}, "valence_and_conduction_edges_against_the_vacuum_above_eV": {"r²SCAN+rVV10": [-5.011, -3.998], "LDA": [-5.004, -4.237], "HSE06": [-5.163, -3.817]}, "their_places": {"r²SCAN+rVV10": ["Γ, with 5%, 26%, 51% and 19% on the layers from the bottom", "0.60 of the way from Γ to K, with 12%, 40%, 33% and 14% on the layers from the bottom"], "HSE06": ["Γ, with 5%, 26%, 50% and 18% on the layers from the bottom", "0.60 of the way from Γ to K, with 12%, 39%, 34% and 15% on the layers from the bottom"]}, "r²SCAN+rVV10_structure": {"cell_A": [[3.0624, -1.7681, 0.0], [3.0624, 1.7681, 0.0], [0.0, 0.0, 38.0]], "fractional_positions": {"Te": "0.0000 0.0000 0.1701; 0.0000 0.0000 0.2647; 0.6667 0.6667 0.3587; 0.6667 0.6667 0.4534; 0.0000 0.0000 0.5472; 0.0000 0.0000 0.6419; 0.3333 0.3333 0.7347; 0.3333 0.3333 0.8293", "Mo": "0.3333 0.3333 0.2174; 0.0000 0.0000 0.4060; 0.3333 0.3333 0.5945; 0.0000 0.0000 0.7821"}}, "run_times": ["r²SCAN+rVV10 relaxation in VASP, 3 runs (3 atoms): 44 to 109 s each on 8 vCPUs (AMD EPYC, Intel Xeon).", "r²SCAN+rVV10 relaxation in VASP (12 atoms): 729 s on 16 vCPUs (AMD EPYC).", "r²SCAN+rVV10 single point and bands in VASP (12 atoms): 249 s on 32 vCPUs (Intel Xeon).", "rev-vdW-DF2 relaxation in VASP, 3 runs (3 to 12 atoms): 63 to 484 s each on 8 vCPUs (AMD EPYC, Intel Xeon).", "rev-vdW-DF2 single point and bands in VASP (12 atoms): 146 s on 16 vCPUs (AMD EPYC).", "rev-vdW-DF2 single point and bands with spin–orbit coupling in VASP (12 atoms): 647 s on 32 vCPUs (AMD EPYC).", "optB86b-vdW relaxation in VASP, 3 runs (3 to 12 atoms): 58 to 268 s each on 8 vCPUs (AMD EPYC).", "optB86b-vdW single point and bands in VASP (12 atoms): 194 s on 16 vCPUs (AMD EPYC).", "LDA relaxation in VASP, 3 runs (3 to 12 atoms): 35 to 444 s each on 8 vCPUs (AMD EPYC, Intel Xeon).", "LDA single point and bands in VASP (12 atoms): 111 s on 16 vCPUs (AMD EPYC).", "r²SCAN+rVV10 single points with spin in VASP (12 atoms): 979 s on 16 vCPUs (AMD EPYC).", "r²SCAN+rVV10 single points of the layers, together and alone, in VASP (12 atoms): 386 s on 16 vCPUs (AMD EPYC).", "HSE06-D3(BJ) single point in VASP (12 atoms): 762 s on 32 vCPUs (AMD EPYC)."]}